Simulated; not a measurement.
{"formula": "CaLaCuTeSe2", "space_group": "Cmcm", "property": "electric field gradients and quadrupole couplings", "method": {"name": "r²SCAN+rVV10", "program": "dft", "known_error": "In our tests on 74 crystals, 83 quadrupole couplings of various elements lay typically 10% from the measured ones, and within 25% four times in five, though small ones can be far off."}, "notes": ["The gradients are for atoms at rest. Vzz is the tensor's principal value of largest size. A coupling is the size of eQVzz/h, for the isotope's tabulated quadrupole moment Q (Stone, IAEA, INDC(NDS)-0833, 2021).", "Spin–orbit coupling is left out, which can move the gradients at and beside Te. In our tests it moved some heavy elements' by next to nothing, and Bi's in Bi₂Se₃ by over half.", "The remaining notes are on the crystal's structure and ground state.", "r²SCAN+rVV10 puts Cu's and Ag's filled d levels too high, so such a compound's gap is typically 0.6 to 1.1 eV too narrow, and can close."], "structure": {"cell": {"a": 4.146, "b": 13.532, "c": 11.687}, "sites": [["Ca", "4c", 0, 0.2209, 0.25], ["La", "4a", 0, 0, 0], ["Cu", "4c", 0, 0.5241, 0.25], ["Te", "4c", 0, 0.9028, 0.25], ["Se", "8f", 0, 0.361, 0.5882]], "relaxed_in": "r²SCAN+rVV10", "starting_structure": "a calculated one from the Open Quantum Materials Database"}, "values": {"sites": {"Ca": {"Vzz_1e21_V_per_m2": -1.68, "asymmetry": 0.23, "isotope": "43Ca", "quadrupole_coupling_size_MHz": 1.65, "highest_NQR_line_MHz": 0.352}, "La": {"Vzz_1e21_V_per_m2": 4.61, "asymmetry": 0.06, "isotope": "139La", "quadrupole_coupling_size_MHz": 22.9, "highest_NQR_line_MHz": 4.91}, "Cu": {"Vzz_1e21_V_per_m2": 1.32, "asymmetry": 0.67, "Vzz_axis": "along a", "isotope": "63Cu", "quadrupole_coupling_size_MHz": 7.0, "highest_NQR_line_MHz": 3.75}, "Te": {"Vzz_1e21_V_per_m2": -13.6, "asymmetry": 0.24}, "Se": {"Vzz_1e21_V_per_m2": 10.3, "asymmetry": 0.12}}}, "ground_state": {"method": "r²SCAN+rVV10", "program": "dft", "energy_above_hull_meV_per_atom": 93, "magnetic_order": "none"}, "notes_on_the_results": {"notes": ["By Löwdin's projections, Cu's d orbitals hold 9.80 electrons, and dxy + dx²−y² − (dxz + dyz)/2 − dz² is −0.02, with z along the axis of Vzz. These counts move charge from anions to cations, so they compare only between sites with like neighbours, and to about 0.03 electron. A positive imbalance makes Vzz more positive, but uneven p orbitals, which aren't counted, often outweigh it."]}, "run_times": {"this_property": ["r²SCAN+rVV10 single point with electric field gradients (12 atoms, 108 k-points): 38 s on 4 vCPUs (AMD EPYC).", "r²SCAN+rVV10 single point (12 atoms, 108 k-points): 45 s on 4 vCPUs (AMD EPYC).", "Together these used 5.5 vCPU-minutes."]}}